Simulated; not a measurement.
{"formula": "CuRhO3", "space_group": "Cmmm", "property": "magnetocrystalline anisotropy and orbital moments", "method": {"name": "r²SCAN with spin–orbit coupling, by second variation with a local stand-in for r²SCAN's exchange–correlation kernel in the spins' response", "program": "dft", "known_error": "On 20 ferromagnetic metals in our tests, given their measured structures and orders, it had the measured easy direction for 15 and the anisotropy constant within a factor of two for 10, but another order can reverse its sign."}, "notes": ["These values belong to the calculated collinear order, which may well not be the real one, and another order would have others.", "The finest k-mesh has 3,456 points, with 68 empty bands and a smearing of 0.1 eV.", "An element's sites are numbered as they come in the structure.", "The remaining notes are on the crystal's structure and ground state.", "r²SCAN+U can choose the wrong magnetic order, or give one to a crystal that really has none."], "caution": "The crystal's structure or ground state is in some doubt; see the notes after the results.", "values": {"anisotropy_constant_MJ_per_m3": null}, "structure": {"cell": {"a": 7.063, "b": 9.673, "c": 3.053}, "sites": [["Cu", "2a", 0, 0, 0], ["Cu", "2b", 0.5, 0, 0], ["Rh", "4f", 0.25, 0.25, 0.5], ["O", "4j", 0, 0.1423, 0.5], ["O", "8p", 0.1889, 0.3697, 0]], "relaxed_in": "r²SCAN+U (U = 3 eV on Cu)", "starting_structure": "a calculated one from the Alexandria database"}, "ground_state": {"method": "r²SCAN+U", "program": "dft", "energy_above_hull_meV_per_atom": 70, "magnetic_order": "ferrimagnetic", "kind_of_order_is_decided_in_this_method": false}, "notes_on_the_results": {"notes": ["None of the figures below is given as a value, since it is an oxide or a halide that comes out as a metal, which is often false and then spoils the anisotropy.", "Spin–orbit coupling is added to the collinear state by second variation. In r²SCAN the spin moments within atomic spheres are Cu1 0.54, Cu2 0.06, Rh −0.20, O1 0.09, O2 −0.06 μB. This calculation leaves out the U, so its moments and gap differ from the ground state's.", "The easiest direction comes out as a. Spins along b cost 1.35 meV per magnetic atom more, and along c, the hardest, 1.35. The barrier between the first two is K = 2.08 MJ/m³, to within about 0.06 from the k-points and their smearing.", "Orbital moments within atomic spheres, in second variation, with the spins along a and then along b, and positive where parallel to the atom's spin: Cu1 0.075 and 0.025; Rh 0.044 and 0.028; O1 −0.006 and −0.001; O2 0.002 and 0.003 μB.", "The remaining notes are on the crystal's structure and ground state.", "The crystal comes out as a metal with its U, which suits insulators: a U favours moments, and an order of charges or orbitals that would open a gap can be missed."]}, "run_times": {"this_property": ["r²SCAN single point with force-theorem magnetic anisotropy, 2 runs (10 atoms, 432 k-points, spin-polarised): 18 s and 70 s (3,456-point k-mesh for the non-self-consistent bands) on 16 vCPUs (AMD EPYC).", "pymatgen, Ewald sums of magnetic dipoles: 2 s on 4 vCPUs (AMD EPYC).", "Together these used 24 vCPU-minutes."]}}